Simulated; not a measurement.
{"formula": "DyBi2O4I", "space_group": "P4/mmm", "property": "point defect", "of": {"defect": "Bi on Dy's site"}, "method": {"name": "HSE06 supercell at one k-point, with the atoms held where r²SCAN left them after a search in PBEsol, and corrected for its size", "program": "VASP 6.6.1, with our DFT code for the band gap and the permittivities, and pydefect 0.10.1 for the correction"}, "notes": ["Charges from +2 to 0 were calculated, in a supercell of 64 atoms whose images lie 11.1 Å apart. There, at one mean-value k-point, away from Γ, VASP relaxed seven defect structures with PBEsol, and then, with r²SCAN, the best at each charge that the defect held. A relaxation stops, often at its first step in the second functional, once it is predicted to gain under 4 meV more in the first or 8 meV in the second, and that gain is counted. One that runs out of steps may have up to 50 meV left. The size correction (after Kumagai and Oba) uses a static permittivity of 18 to 29 by axis.", "Only the nearest neighbours are listed, so longer bonds may be left out.", "The remaining notes are on the crystal's structure and ground state.", "Dy is calculated as trivalent, with its 4f electrons held in the core, so their moment and levels are left out. Its PAW file is pslibrary's, regenerated with an added f projector that was set by agreement with VASP.", "The gap in r²SCAN is typically 20 to 30% too narrow, by our tests.", "With spin–orbit coupling a gap in r²SCAN is usually too narrow, so it needn't be nearer the real one than the gap without.", "The ground state's values with spin–orbit coupling are our DFT code's without it, plus the changes that VASP finds in r²SCAN, since our DFT code can't add it with our PAW files that hold 4f electrons in the core."], "caution": "Some of these results are doubtful; see the notes after them.", "values": {"host_band_gap_eV": 2.17, "stable_charges": [0], "further_charges_may_be_stable": true, "transition_levels": []}, "structure": {"cell": {"a": 3.907, "c": 9.677}, "sites": [["Dy", "1a", 0, 0, 0], ["Bi", "2h", 0.5, 0.5, 0.2543], ["O", "4i", 0, 0.5, 0.1414], ["I", "1b", 0, 0, 0.5]], "relaxed_in": "r²SCAN", "starting_structure": "a measured one from the Crystallography Open Database"}, "ground_state": {"method": "r²SCAN", "program": "our DFT code", "energy_above_hull_meV_per_atom": 0, "magnetic_order_without_4f_moments": "none"}, "notes_on_the_results": {"notes": ["VASP then ran HSE06 on three of the defect's structures and on the perfect cell, with the atoms held. Those are the states that were stable in r²SCAN or might become so, and the hybrid hasn't tested any other charge. The valence-band top is the perfect cell's highest level, moved by r²SCAN's step from its k-point to the true top, and the gap of 2.2 eV is HSE06's by our DFT code. These values leave out spin–orbit coupling, which narrows the ground state's gap by 0.36 eV. The 4f electrons of Dy are held in the core, so any band edge, level or trapping that they would bring is left out.", "The defect is neutral at every Fermi level, with no level found in the gap. No positive state was found to be stable in the gap (though the crossing (+1/0) lies only 0.06 eV inside the valence band). No negative state was found to be stable in the gap.", "Counting from the valence-band top, the study from r²SCAN's energies, in the same gap, has (+2/+1) at 0.11 eV; (+1/0) at 0.16 eV.", "At a charge of 0, it has 8 O at 2.45 Å, where Dy had 8 O at 2.39 Å.", "No run was made at a negative charge, since the search stops where PBEsol shows no level of the defect's own for more electrons, so such a state isn't ruled out.", "The remaining notes are on the crystal's structure and ground state.", "The ground state's band edges weren't searched for again with spin–orbit coupling, so its gap with that may be too wide."], "on_the_method": {"known_error": "This sort of defect wasn't checked systematically, but donors' levels deeper than 0.1 eV were 0.3 eV from measured ones on average, and anion vacancies' 0.5 eV."}}, "run_times": {"this_property": ["Our DFT code, r²SCAN single point, 2 runs (8 atoms): 6 s (64 k-points) and 8 s (256 k-points) on 4 vCPUs (AMD EPYC).", "Our DFT code, HSE06 single point with band energies (8 atoms, 64 k-points, bands at 1 k-point): 21 s on 16 vCPUs (AMD EPYC).", "Our DFT code, r²SCAN single point with band energies (8 atoms, 128 k-points, bands at 4 k-points): 7 s on 4 vCPUs (AMD EPYC).", "Our DFT code, r²SCAN DFPT Γ-point phonons, permittivity and Born charges with their ground state (8 atoms, 100 k-points, 400-point k-mesh for the field's response in a reduced basis, 864-point k-mesh for the sum of the electric susceptibility): 1.9 min on 16 vCPUs (AMD EPYC).", "pydefect, finite-size charge corrections, 8 runs: 2 to 3 s each on 4 vCPUs, summing to 20 s.", "Its runs, timed or not, include those on the perfect crystal, and the semilocal search for the defect's structures."]}}